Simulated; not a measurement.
{"formula": "CuAlSe2", "space_group": "P4_2/m", "property": "surface energy and band edges", "of": {"face": "(2 1 1)", "termination": "AlSe, with Se at 0.21 Å beneath it as cut"}, "method": {"name": "r²SCAN+rVV10 on a slab", "program": "dft"}, "notes": ["The cut breaks 2.4 Al–Se (2.42 Å) and 2.4 Cu–Se (2.26 Å) bonds per nm², for the two new faces together.", "The slab is bare and stoichiometric. A learned potential (PET-OMat) chose its cut and starting positions, from which r²SCAN+rVV10 relaxed it, with its middle held.", "The remaining notes are on the crystal's structure and ground state.", "r²SCAN+rVV10 puts Cu's and Ag's filled d levels too high, so such a compound's gap is typically 0.6 to 1.1 eV too narrow, and can close."], "caution": "Some of these results are doubtful; see the notes after them.", "structure": {"cell": {"a": 5.724, "c": 6.099}, "sites": [["Cu", "2c", 0, 0.5, 0], ["Al", "2e", 0, 0, 0.25], ["Se", "4j", 0.2593, 0.2017, 0]], "relaxed_in": "r²SCAN+rVV10", "starting_structure": "a calculated one from the Open Quantum Materials Database", "slab": {"atoms": 64, "thickness_A": 18.9, "surface_cell": {"a": 8.36, "b": 10.14, "gamma": 93.0}}}, "values": {"surface_energy_J_per_m2": null, "ionisation_energy_eV": null, "electron_affinity_eV": null}, "ground_state": {"method": "r²SCAN+rVV10", "program": "dft", "energy_above_hull_meV_per_atom": 147, "magnetic_order": "none"}, "notes_on_the_results": {"notes": ["More than 3.5 Å below the face, neighbouring atoms move 1.0 Å against each other as the slab relaxes, so it may no longer be a piece of this crystal. So its figures are unreliable, and none is given as a value.", "The remaining notes are on the crystal's structure and ground state.", "The crystal lies 147 meV per atom above another structure of this formula, a measured one (COD 1542202) in space group I-42d."], "on_the_method": {"known_error": "None applies, since it gives no value."}}, "run_times": {"this_property": ["The learned potential PET-OMat, first guess at the structure, which DFT may not use (8 atoms): 8 s on 4 vCPUs (Intel Xeon).", "The learned potential PET-OMat, screening and relaxations of candidate slabs, 3 runs (at most 128 atoms): from 56 s (1 face) to 5.9 min (12 faces) on 16 vCPUs, summing to 8.7 min.", "r²SCAN+rVV10 relaxation in a fixed cell, 6 runs (cell with vacuum): from 23 s (40 atoms, 6 k-points, 5 steps) to 96 s (64 atoms, 4 k-points, 11 steps) on 16 vCPUs, summing to 4.2 min.", "r²SCAN+rVV10 single point, 7 runs (cell with vacuum): from 14 s (48 atoms, 4 k-points) to 81 s (48 atoms, 8 k-points) on 16 vCPUs, summing to 3.7 min.", "r²SCAN+rVV10 single point, 4 runs: from 15 s (8 atoms, 72 k-points) to 45 s (24 atoms, 6 k-points, cell with vacuum) on 4 vCPUs (Intel Xeon), summing to 1.9 min.", "r²SCAN+rVV10 single point with band energies, 3 runs (cell with vacuum): from 41 s (40 atoms, 12 k-points, bands at 29 k-points) to 2.6 min (64 atoms, 6 k-points, bands at 17 k-points) on 16 vCPUs (AMD EPYC), summing to 4.5 min.", "r²SCAN+rVV10 single point with band energies, 2 runs (8 atoms, bands at 1 k-point): 8 s (54 k-points) and 8 s (32 k-points) on 4 vCPUs (Intel Xeon).", "HSE06 single point with band energies (8 atoms, 54 k-points, bands at 4 k-points): 16 s on 16 vCPUs (AMD EPYC).", "HSE06 single point, 2 runs (cell with vacuum): 45 s (24 atoms, 6 k-points) and 90 s (48 atoms, 4 k-points) on 16 vCPUs (AMD EPYC).", "Together these used 6.4 vCPU-hours.", "These runs were for 3 cuts of its faces together."]}}